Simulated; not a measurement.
{"formula": "CuInSe2", "space_group": "I-42d", "property": "dilute substitutional solute", "of": {"solute": "Al"}, "method": {"name": "r²SCAN supercell, relaxed in a fixed cell and corrected for its strain", "program": "dft", "known_error": "In pure non-magnetic metals, plain r²SCAN missed 22 measured heats of solution by 0.13 eV on average and up to 0.5, 32 changes of volume by 0.6 Å³ and up to 3.8, with transition metals' the worst, and 18 bindings with a vacancy by 0.07 eV and up to 0.2, and all three heats at saturation were 0.3 to 0.7 eV too high; no compound was checked."}, "notes": ["One atom of Al took the place of one of In or Cu or Se in a supercell of 48 atoms that repeats every 10.9 Å, and the atoms were relaxed in the fixed cell. Each of three unlike sites was calculated.", "No site between the atoms was calculated. Each relaxation kept its starting symmetry, so a lower form with less would have been missed. Zero-point motion and the entropy of vibrations are left out.", "The remaining notes are on the crystal's structure and ground state.", "r²SCAN puts Cu's and Ag's filled d levels too high, so such a compound's gap is typically 0.6 to 1.1 eV too narrow, and can close."], "caution": "Some of these results are doubtful; see the notes after them.", "values": {"replaces": "In", "heat_of_solution_from_its_element_eV": -2.46, "chemical_potential_of_the_replaced_atom_for_that_heat_from_its_element_eV": -1.78, "heat_of_solution_at_saturation_eV": 0.1, "change_of_volume_Å3_per_solute_atom": -12.1}, "structure": {"cell": {"a": 5.803, "c": 11.67}, "sites": [["Cu", "4a", 0, 0, 0], ["In", "4b", 0, 0, 0.5], ["Se", "8d", 0.2205, 0.25, 0.125]], "relaxed_in": "r²SCAN", "starting_structure": "a measured one from the Crystallography Open Database"}, "ground_state": {"method": "r²SCAN", "program": "dft", "energy_above_hull_meV_per_atom": 0, "magnetic_order": "none"}, "notes_on_the_results": {"notes": ["Its heat of solution on In is −2.46 eV, counted from fcc Al (space group Fm-3m), so dissolving it gives off heat. That is for the growth of the host that favours the solute most, with a chemical potential, counted from the element at 0 K, of −1.78 eV for In, in equilibrium with elemental Se and solid Cu₂InSe₃ from OQMD. It would be 0.48 eV on Cu and 2.04 eV on Se, in the growth that favours each. At saturation the heat on In is 0.10 eV, with chemical potentials, counted from the elements at 0 K, of −1.27 eV for Al and −0.49 eV for In, in equilibrium with solid CuAlSe₂ from the Materials Project. The higher that is, the less dissolves.", "Relaxing moves the nearest atoms: 4 Se by 0.18 Å inwards on average. By the cell's stress and the host's bulk modulus, each atom of Al would shrink the crystal by 12.1 Å³, or 49% of a mean atom's volume. For the fixed cell's strain, 0.02 eV has been taken off its energy there. No moment was put on the solute.", "With the Al on Cu, a check fails. The electrons or holes that it frees crowd the bands of so small a supercell, which can make its energy far too high. That bears only on a much dearer site's figure.", "Only the neutral solute was calculated. The host's bands only touch or overlap slightly, so the real crystal may have a gap, and a charged solute may then cost less."]}, "run_times": {"this_property": ["Choice of a supercell: 2 s on 16 vCPUs (Intel Xeon).", "r²SCAN single point, 8 runs: from 33 s (8 atoms, 840 k-points) to 4.0 min (48 atoms, 140 k-points) on 16 vCPUs (AMD EPYC), summing to 14 min.", "r²SCAN single point (48 atoms, 140 k-points, spin-polarised): 5.8 min on 32 vCPUs (AMD EPYC).", "r²SCAN relaxation in a fixed cell, 7 runs (48 atoms, 18 k-points): from 57 s (4 steps) to 2.8 min (spin-polarised, 3 steps) on 16 vCPUs (AMD EPYC), summing to 10 min.", "Together these used 9.6 vCPU-hours.", "Its runs, timed or not, include those on the perfect crystal, but not any shared ones behind its elements' energies and its competing phases."]}}